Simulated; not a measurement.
{"material": "amorphous SiO₂/largely crystalline HfO₂ with an oxide layer of 50% Al and 50% Sc", "family": "dipole layers between amorphous silica and largely crystalline hafnia", "design": {"dopant": "Sc", "codopant": "Al", "share": 50}, "added_cations_1e14_per_cm2": {"Al": 3.63, "Sc": 3.63}, "method": "Learned potentials made this structure. NEP89 quenched the two films, and PET-MAD relaxed them, and then, with every mass set to 25 u, melted the middle of the stack at 5000 K, held it at 3200 K for 4.5 ps, cooled it to 1400 K in 9 ps and then to 100 K, and relaxed it. r²SCAN at 500 eV (PAW, Γ point, dipole correction) then relaxed it for up to 12 steps, towards 0.12 eV/Å. Atoms tagged 0 stayed where the potentials put them, and those tagged 2 moved as one body. The undoped stacks' and crystalline oxides' values were calculated beforehand in the DFT code, with the same PAW files. A threshold shift is the vacuum step of a blank, which is the same stack with a layer of HfO₂, less this stack's.", "check_against_measurements": "This method missed its check: for six elements, differences between mean shifts were 0.32 V off, where 0.25 was allowed and predicting no change gives 0.44. That supports a large change's direction, and not its size. The other quantities are unchecked. Measured with Al alone, in other stacks: +40 mV for each 10¹⁴/cm² (Suarez-Segovia et al., IEEE Electron Device Letters), and +0.12 V for 0.56 nm of its oxide (Zheng et al., IEEE Transactions on Electron Devices, 2022). Measured with Sc alone, in other stacks: −0.05 V for a whole film of its oxide, with fixed charge taken out (Adachi et al., ECS Transactions 11(4), 157, 2007).", "limits": "There is no silicon channel, gate metal or fixed charge, and the layer was put at the interface by hand. The potentials have no explicit long-range electrostatics. PET-MAD's energies favour large dipoles more than r²SCAN's do, so it probably exaggerates differences between layers. The slab's free faces can set its gap. The melt's height is fixed by an assumed volume for each oxide, which the added thickness mostly repeats.", "note": "This is one small glass. Its step scatters from glass to glass by 0.6 to 1.2 V, depending on the layer, so only the mean of many is a prediction. A state's shares are as the DFT code divides it among the atoms, and another division would give other shares.", "zero_of_the_shifts": "The blank only adds HfO₂ to HfO₂, which should shift nothing, yet its vacuum step lies 0.26 ± 0.05 V from that of the stack with no layer, for an unknown cause. So the zero of these shifts is unsure by about that much, and those from the blank were mostly more negative than the measured ones. This layer's mean shift is negative from the blank and positive from the stack with no layer, so the calculation doesn't show which way it moves a threshold.", "threshold_shift_of_all_cells_V": {"mean": -0.108, "standard_error": 0.071, "cells": 127, "mean_from_the_stack_with_no_layer": 0.156}, "r2SCAN": {"vacuum_step_hafnia_less_silica_eV": -2.868, "slab_gap_eV": 3.378, "highest_filled_state_shares": {"O": 0.95, "Si": 0.04, "Hf": 0.0, "Al": 0.01, "Sc": 0.01}, "lowest_empty_state_shares": {"O": 0.34, "Si": 0.0, "Hf": 0.46, "Al": 0.0, "Sc": 0.2}, "threshold_shift_V": 1.503, "largest_force_left_eV_per_angstrom": 0.068, "dopants": {"Al": {"effective_coordination_number": 4.41, "oxygen_bond_angstrom": 1.802, "share_of_its_oxygens_on_Si": 0.79, "share_of_its_oxygens_on_Hf": 0.36}, "Sc": {"effective_coordination_number": 4.82, "oxygen_bond_angstrom": 2.055, "share_of_its_oxygens_on_Si": 0.3, "share_of_its_oxygens_on_Hf": 0.75}}, "Si_O_Si_bridges": 38, "oxygens_on_one_Si": 20, "O_O_bonds": 0}, "structure_from_the_learned_potentials": {"cell_angstrom": [10.5, 10.5, 29.0], "elements": "O O O O O Si Si O Si Si Si Si O O O O O O Si O O O Si O Si Si O Si Si O O O O O O Si O O O O Si O O O O Si Si Si O O O Si Si Si O O O O O O O Si O O O Si O O Si Si O O Hf O O O Hf Hf O O O O Hf O O Hf O O Hf O Hf O O O Hf O O O O O Hf Hf O O O O O O O Hf O O O O O O O Hf Hf Hf Hf O O O O O Hf O O Hf Hf O O Hf Hf O O Hf Hf O Hf Hf O O O O O O Al Al Sc Sc O O Al O O Sc Sc Al O O O O", "tags": "00011101110100101100001110110011101000110001010010101100001001111000111112211211212111211122221112222112222221121112112221112222221211211211122111111111111111111111", "positions_angstrom": [[0.65, 7.372, 8.81], [7.923, 1.244, 9.039], [8.606, 9.774, 6.026], [7.836, 0.874, 12.296], [3.598, 8.964, 10.582], [7.402, 7.339, 10.124], [7.054, 9.508, 6.469], [6.234, 8.435, 10.453], [8.56, 2.71, 9.351], [5.631, 6.167, 11.923], [3.577, 5.791, 7.401], [1.964, 6.063, 16.112], [9.646, 9.429, 8.334], [1.666, 3.479, 5.474], [8.908, 7.933, 10.31], [0.365, 2.667, 7.572], [1.288, 3.629, 13.671], [2.196, 6.738, 11.025], [6.63, 6.561, 7.204], [2.725, 1.775, 7.096], [2.504, 6.864, 6.802], [7.392, 6.573, 8.649], [9.438, 0.658, 12.5], [10.016, 0.411, 11.017], [4.907, 2.158, 16.091], [6.426, 0.661, 8.776], [5.483, 0.353, 10.032], [7.18, 2.356, 12.024], [10.016, 9.482, 6.766], [9.395, 3.806, 5.702], [10.132, 2.55, 9.81], [7.135, 6.234, 11.314], [3.316, 5.636, 15.228], [0.58, 0.2, 6.583], [5.042, 9.99, 12.476], [1.262, 1.297, 7.586], [8.175, 3.65, 8.014], [7.003, 2.709, 5.775], [7.81, 3.155, 10.74], [4.67, 5.969, 10.66], [0.353, 3.848, 6.426], [1.536, 0.612, 9.014], [5.041, 6.431, 7.493], [5.586, 3.414, 15.289], [3.737, 4.37, 6.655], [2.244, 8.333, 11.233], [5.783, 1.675, 6.084], [3.136, 2.977, 6.09], [5.58, 2.331, 11.978], [4.432, 2.27, 5.357], [10.04, 10.064, 13.505], [7.929, 3.869, 6.428], [3.11, 5.566, 10.423], [0.654, 1.329, 10.299], [6.676, 9.743, 8.042], [6.801, 7.912, 6.299], [5.627, 1.62, 7.719], [6.175, 0.134, 5.643], [5.281, 7.367, 12.982], [0.434, 5.36, 7.042], [0.163, 8.031, 6.349], [10.236, 8.48, 9.55], [0.873, 8.95, 10.615], [5.352, 5.006, 13.062], [2.151, 8.533, 12.84], [0.928, 6.899, 7.255], [2.892, 5.455, 8.833], [7.207, 5.324, 6.317], [5.1, 9.549, 10.94], [10.335, 3.116, 14.226], [2.766, 4.226, 11.167], [0.078, 2.311, 15.657], [1.313, 10.222, 19.564], [1.59, 0.177, 21.63], [10.334, 8.282, 23.64], [6.83, 1.432, 19.947], [7.345, 2.648, 18.277], [3.337, 1.593, 22.113], [3.327, 6.726, 20.008], [3.578, 4.3, 19.192], [6.838, 0.224, 23.585], [1.515, 8.749, 18.13], [10.335, 6.842, 22.116], [2.24, 6.36, 17.685], [1.71, 1.724, 11.43], [8.574, 5.513, 19.446], [5.086, 7.956, 21.826], [3.307, 9.532, 19.87], [10.165, 7.976, 17.452], [5.331, 1.972, 17.696], [5.086, 9.43, 23.215], [8.597, 5.428, 21.63], [3.336, 0.224, 23.586], [8.583, 7.954, 21.828], [2.738, 2.644, 18.323], [8.568, 0.948, 17.868], [9.022, 3.666, 18.889], [6.832, 8.282, 23.643], [5.086, 2.708, 21.823], [6.838, 5.473, 23.585], [5.086, 4.179, 23.214], [1.736, 5.446, 19.491], [1.022, 7.278, 15.612], [10.339, 5.473, 23.59], [3.336, 5.474, 23.588], [3.337, 8.284, 23.641], [8.597, 0.176, 21.63], [1.589, 5.426, 21.631], [10.338, 0.222, 23.588], [1.051, 9.072, 14.396], [10.278, 1.043, 20.073], [8.587, 2.705, 21.828], [9.532, 5.96, 17.61], [1.128, 3.792, 18.549], [5.144, 0.848, 15.247], [1.586, 7.955, 21.83], [6.931, 6.637, 20.014], [5.156, 5.604, 19.509], [3.335, 6.844, 22.115], [6.834, 6.844, 22.116], [1.587, 9.429, 23.216], [6.59, 4.38, 18.948], [6.671, 9.456, 19.247], [10.416, 6.361, 19.968], [5.091, 0.181, 21.63], [10.338, 3.032, 23.637], [8.587, 9.428, 23.215], [6.835, 3.034, 23.639], [1.589, 2.705, 21.826], [1.589, 4.178, 23.215], [8.483, 10.4, 19.586], [3.339, 3.033, 23.64], [5.109, 6.912, 17.956], [6.267, 8.432, 17.39], [6.836, 1.595, 22.114], [4.65, 9.647, 17.735], [8.208, 8.284, 17.33], [8.59, 4.178, 23.215], [4.98, 0.2, 19.437], [3.319, 2.742, 16.316], [5.278, 6.4, 14.72], [10.338, 1.592, 22.114], [5.088, 5.429, 21.629], [1.493, 1.013, 18.001], [10.309, 9.497, 16.13], [9.958, 9.111, 19.239], [7.285, 3.239, 13.44], [3.427, 1.584, 19.885], [2.381, 3.037, 12.29], [5.327, 3.262, 13.429], [9.917, 4.094, 16.928], [4.455, 9.77, 14.288], [1.308, 4.589, 16.031], [6.976, 5.731, 15.249], [7.585, 4.105, 14.969], [7.978, 3.303, 16.515], [3.57, 3.04, 13.643], [10.33, 0.79, 16.84], [3.346, 8.16, 18.419], [2.615, 3.804, 14.953], [2.568, 10.029, 14.991], [9.837, 2.144, 13.075], [5.431, 8.268, 15.511], [9.395, 4.328, 14.729]]}, "structure_after_r2SCAN": {"cell_angstrom": [10.5, 10.5, 29.0], "elements": "O O O O O Si Si O Si Si Si Si O O O O O O Si O O O Si O Si Si O Si Si O O O O O O Si O O O O Si O O O O Si Si Si O O O Si Si Si O O O O O O O Si O O O Si O O Si Si O O Hf O O O Hf Hf O O O O Hf O O Hf O O Hf O Hf O O O Hf O O O O O Hf Hf O O O O O O O Hf O O O O O O O Hf Hf Hf Hf O O O O O Hf O O Hf Hf O O Hf Hf O O Hf Hf O Hf Hf O O O O O O Al Al Sc Sc O O Al O O Sc Sc Al O O O O", "tags": "00011101110100101100001110110011101000110001010010101100001001111000111112211211212111211122221112222112222221121112112221112222221211211211122111111111111111111111", "positions_angstrom": [[0.65, 7.372, 8.81], [7.923, 1.244, 9.039], [8.606, 9.774, 6.026], [7.802, 0.874, 12.221], [3.635, 8.953, 10.551], [7.435, 7.338, 10.111], [7.054, 9.508, 6.469], [6.269, 8.429, 10.461], [8.564, 2.712, 9.332], [5.668, 6.136, 11.85], [3.577, 5.791, 7.401], [1.988, 6.11, 16.024], [9.646, 9.429, 8.334], [1.666, 3.479, 5.474], [8.933, 7.934, 10.319], [0.365, 2.667, 7.572], [1.274, 3.641, 13.603], [2.267, 6.733, 11.084], [6.63, 6.561, 7.204], [2.725, 1.775, 7.096], [2.504, 6.864, 6.802], [7.392, 6.573, 8.649], [9.395, 0.641, 12.426], [10.009, 0.385, 10.961], [4.896, 2.202, 16.026], [6.426, 0.661, 8.776], [5.497, 0.352, 10.039], [7.158, 2.361, 11.96], [10.016, 9.482, 6.766], [9.395, 3.806, 5.702], [10.133, 2.557, 9.819], [7.18, 6.206, 11.28], [3.321, 5.661, 15.137], [0.58, 0.2, 6.583], [5.053, 9.989, 12.466], [1.262, 1.297, 7.586], [8.175, 3.65, 8.014], [7.003, 2.709, 5.775], [7.813, 3.18, 10.714], [4.704, 5.922, 10.6], [0.353, 3.848, 6.426], [1.536, 0.612, 9.014], [5.041, 6.431, 7.493], [5.604, 3.435, 15.228], [3.737, 4.37, 6.655], [2.301, 8.334, 11.238], [5.783, 1.675, 6.084], [3.136, 2.977, 6.09], [5.558, 2.352, 11.908], [4.432, 2.27, 5.357], [9.961, 10.015, 13.421], [7.929, 3.869, 6.428], [3.131, 5.552, 10.412], [0.652, 1.328, 10.28], [6.676, 9.743, 8.042], [6.801, 7.912, 6.299], [5.627, 1.62, 7.719], [6.175, 0.134, 5.643], [5.326, 7.363, 12.876], [0.434, 5.36, 7.042], [0.163, 8.031, 6.349], [10.255, 8.488, 9.554], [0.904, 8.919, 10.645], [5.351, 5.0, 13.005], [2.287, 8.598, 12.857], [0.928, 6.899, 7.255], [2.892, 5.455, 8.833], [7.207, 5.324, 6.317], [5.13, 9.538, 10.927], [10.317, 3.134, 14.141], [2.764, 4.207, 11.139], [0.083, 2.388, 15.603], [1.374, 10.277, 19.488], [1.664, 0.228, 21.552], [10.408, 8.333, 23.562], [6.902, 1.502, 19.875], [7.391, 2.712, 18.189], [3.411, 1.644, 22.036], [3.394, 6.793, 19.931], [3.638, 4.362, 19.142], [6.913, 0.275, 23.507], [1.557, 8.782, 18.08], [10.409, 6.893, 22.039], [2.308, 6.398, 17.592], [1.701, 1.682, 11.436], [8.622, 5.567, 19.367], [5.16, 8.008, 21.749], [3.377, 9.587, 19.79], [10.184, 8.043, 17.383], [5.353, 2.025, 17.63], [5.161, 9.481, 23.137], [8.672, 5.479, 21.553], [3.411, 0.275, 23.508], [8.658, 8.005, 21.751], [2.791, 2.71, 18.272], [8.665, 1.044, 17.791], [9.068, 3.726, 18.796], [6.907, 8.334, 23.565], [5.16, 2.759, 21.745], [6.912, 5.524, 23.508], [5.161, 4.23, 23.136], [1.801, 5.512, 19.4], [1.063, 7.336, 15.533], [10.414, 5.524, 23.512], [3.411, 5.526, 23.51], [3.412, 8.335, 23.563], [8.672, 0.228, 21.553], [1.663, 5.478, 21.553], [10.413, 0.273, 23.51], [1.006, 9.116, 14.303], [10.351, 1.1, 20.004], [8.661, 2.756, 21.75], [9.562, 6.024, 17.54], [1.188, 3.856, 18.49], [5.066, 0.871, 15.201], [1.66, 8.006, 21.752], [6.994, 6.695, 19.956], [5.219, 5.677, 19.424], [3.409, 6.895, 22.038], [6.908, 6.895, 22.039], [1.661, 9.48, 23.138], [6.649, 4.452, 18.859], [6.724, 9.544, 19.118], [10.479, 6.421, 19.892], [5.166, 0.232, 21.552], [10.413, 3.084, 23.56], [8.661, 9.479, 23.138], [6.909, 3.085, 23.561], [1.664, 2.756, 21.748], [1.663, 4.23, 23.137], [8.53, 10.483, 19.491], [3.413, 3.084, 23.562], [5.187, 7.006, 17.898], [6.28, 8.528, 17.229], [6.91, 1.646, 22.037], [4.678, 9.732, 17.644], [8.222, 8.345, 17.227], [8.664, 4.23, 23.137], [5.036, 0.262, 19.342], [3.326, 2.819, 16.267], [5.267, 6.44, 14.612], [10.412, 1.643, 22.036], [5.162, 5.48, 21.551], [1.57, 1.06, 17.941], [10.32, 9.539, 16.063], [9.991, 9.19, 19.142], [7.268, 3.223, 13.388], [3.478, 1.644, 19.831], [2.38, 3.016, 12.248], [5.312, 3.263, 13.365], [9.92, 4.162, 16.829], [4.286, 9.838, 14.205], [1.297, 4.655, 15.947], [6.958, 5.773, 15.176], [7.559, 4.14, 14.882], [7.983, 3.37, 16.435], [3.56, 3.03, 13.608], [10.426, 0.833, 16.751], [3.4, 8.22, 18.334], [2.594, 3.834, 14.88], [2.394, 10.22, 14.946], [9.824, 2.103, 13.045], [5.305, 8.313, 15.416], [9.377, 4.358, 14.621]]}, "run_times": ["melt and quench of 2 cells with the learned potential PET-MAD, 64 runs (164 atoms): 2,060 to 5,225 s each on 4 vCPUs (AMD EPYC, Intel Xeon).", "r²SCAN relaxation, 128 runs (164 atoms): 98 to 963 s each on 16 vCPUs (AMD EPYC, Intel Xeon).", "HSE06 single point, 4 runs (164 atoms): 377 to 1,376 s each on 16 vCPUs (AMD EPYC, Intel Xeon)."]}